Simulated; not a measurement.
{"formula": "Ca3InBi2N", "space_group": "Immm", "property": "relaxed structure and formation energy", "method": {"name": "r²SCAN+rVV10", "program": "dft"}, "notes": ["A learned potential took the relaxation's first steps, and DFT finished it. No distortion of lower symmetry was looked for, except any that an order of spins or orbitals brings, so the crystal may be unstable against one.", "The values with spin–orbit coupling rest on a further run, with no atom moved. All the others leave it out.", "The hull is built from a list of measured and predicted phases of these elements, in the same method. Most of those were relaxed by a learned potential and then loosely by DFT, which in a few left the potential's cell as it was.", "Without spin–orbit coupling, which lowers free atoms of Tl, Pb, Bi and Po, the cohesive energy is too high.", "The states at the Fermi level are averaged over about 0.1 eV.", "A label such as Ca1 counts that element's sites, in the structure's order.", "The formation energy is relative to fcc Ca, fcc In, rhombohedral Bi and N₂ molecules.", "Our list of phases has no other structure of this formula, so none was compared."], "structure": {"cell": {"a": 4.662, "b": 4.759, "c": 16.047}, "sites": [["Ca", "2a", 0, 0, 0], ["Ca", "4j", 0.5, 0, 0.3469], ["In", "2c", 0.5, 0.5, 0], ["Bi", "4j", 0.5, 0, 0.1421], ["N", "2d", 0.5, 0, 0.5]], "relaxed_in": "r²SCAN+rVV10", "before_relaxation": {"source": "a calculated one from the Alexandria database", "space_group": "Immm", "cell": {"a": 4.731, "b": 4.826, "c": 16.278}, "sites": [["Ca", "2a", 0, 0, 0], ["Ca", "4j", 0.5, 0, 0.3485], ["In", "2c", 0.5, 0.5, 0], ["Bi", "4j", 0.5, 0, 0.1436], ["N", "2d", 0.5, 0, 0.5]]}}, "values": {"formation_energy_eV_per_atom": -0.883, "energy_above_hull_meV_per_atom": 39, "cohesive_energy_eV_per_atom": 3.62, "band_gap_eV": 0.0, "states_at_fermi_level_per_eV_per_atom": 0.1, "unenhanced_sommerfeld_coefficient_mJ_per_K2_per_mol_of_atoms": 0.23, "density_g_per_cm3": 6.22, "volume_Å3_per_atom": 25.44, "magnetic_order": "none", "formation_energy_with_spin_orbit_eV_per_atom": -0.881, "band_gap_with_spin_orbit_eV": 0.0, "states_at_fermi_level_with_spin_orbit_per_eV_per_atom": 0.11, "dimensions_of_bonding": 3, "is_polar": false, "nearest_neighbours_Å": {"In–N": 2.33, "Ca–N": 2.38, "Ca–Bi": 3.26}, "neighbours": {"Ca1": "2 N at 2.38 Å (180° apart), 4 Bi at 3.26 Å and 4 In at 3.33 Å", "Ca2": "1 N at 2.46 Å, 5 Bi (1 at 3.29 and 4 at 3.34 Å) and 2 In at 3.39 Å", "In": "2 N at 2.33 Å (180° apart), 4 Bi at 3.30 Å and 8 Ca (4 at 3.33 and 4 at 3.39 Å)", "Bi": "7 Ca (2 at 3.26, 1 at 3.29 and 4 at 3.34 Å) and 2 In at 3.30 Å", "N": "2 In at 2.33 Å and 4 Ca (2 at 2.38 and 2 at 2.46 Å) [NIn₂Ca₄ octahedron]"}, "shortest_distances_of_other_pairs_Å": {"Ca–Ca": 3.42}, "lowest_mixture_of_other_formulas": [{"formula": "Ca5In2Bi6", "space_group": "Pbam", "share_of_atoms": 0.464, "formation_energy_eV_per_atom": -0.781, "structure_is_by_analogy": true}, {"formula": "Ca3BiN", "space_group": "Pm-3m", "share_of_atoms": 0.357, "formation_energy_eV_per_atom": -1.254, "structure_is_from": "the Materials Project"}, {"formula": "CaIn2N2", "space_group": "R-3m", "share_of_atoms": 0.179, "formation_energy_eV_per_atom": -0.627, "structure_is_from": "our own calculations"}], "energy_above_that_mixture_meV_per_atom": 39}, "notes_on_the_results": {"notes": ["No moments survive from a start with parallel spins.", "It has no gap, as the valence and conduction bands overlap, by at least 0.62 eV.", "With spin–orbit coupling it has no gap, as the valence and conduction bands overlap by at least 0.70 eV. Without it there is none, as they overlap by at least 0.62 eV. The two overlaps come from different k-points, so a change in them needn't all be the coupling's."], "on_the_method": {"known_error": "On compounds with a large volume per atom in our tests, it missed measured formation enthalpies by 0.06 eV per atom and volumes by 1.7% on average. Its competing phases and elements may have used any of our builds. Put on one zero, their energies agreed within 0.13 meV per atom in nine of ten, but about one magnetic run in fifty ended in another state."}}, "run_times": {"relaxation_and_ground_state": ["The learned potential PET-MAD, first guess at the structure, which DFT may not use (7 atoms): 11 s on 4 vCPUs (AMD EPYC).", "r²SCAN+rVV10 single point, 4 runs (7 atoms): from 8 s (240 k-points, light settings) to 19 s (512 k-points) on 4 vCPUs (AMD EPYC), summing to 54 s.", "r²SCAN+rVV10 relaxation (7 atoms, 240 k-points, 5 steps): 10 s on 16 vCPUs (AMD EPYC).", "r²SCAN+rVV10 single point with band energies, 2 runs (7 atoms, 243 k-points): 8 s (bands at 220 k-points) and 12 s (bands at 714 k-points) on 16 vCPUs (AMD EPYC).", "r²SCAN+rVV10 single point with band energies (7 atoms, 243 k-points, bands at 18 k-points): 13 s on 4 vCPUs (AMD EPYC).", "r²SCAN+rVV10 single point with density of states (7 atoms, 144 k-points, 1,152-point k-mesh for the density of states): 10 s on 16 vCPUs (AMD EPYC).", "r²SCAN+rVV10+SOC single point with density of states (7 atoms, 144 k-points, 1,152-point k-mesh for the density of states): 23 s on 16 vCPUs (AMD EPYC).", "r²SCAN+rVV10+SOC single point with band energies (7 atoms, 144 k-points, bands at 13 k-points): 9 s on 16 vCPUs (AMD EPYC).", "Together these used 24 vCPU-minutes."]}}